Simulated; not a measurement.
{"formula": "Ga3AlSb4", "space_group": "P-43m", "property": "a calculation that gave no result", "of": {"calculation": "a search for hops in a learned potential", "settings": {"ion": "Sb", "by": "interstitial"}}, "method": {"name": "a search for hops in a learned potential, for the crystal as relaxed in r²SCAN+rVV10", "program": "UPET 0.3.1, and the DFT code"}, "notes": ["The remaining notes are on the crystal's structure and ground state.", "Without spin–orbit coupling, a narrow gap in r²SCAN+rVV10 of a compound of Sb, Te, Hg or Tl can be too wide as well as too narrow.", "With spin–orbit coupling a gap in r²SCAN+rVV10 is usually too narrow, so it needn't be nearer the real one than the gap without."], "caution": "Some of these results are doubtful; see the notes after them.", "structure": {"cell": {"a": 6.119}, "sites": [["Ga", "3c", 0, 0.5, 0.5], ["Al", "1a", 0, 0, 0], ["Sb", "4e", 0.2507, 0.2507, 0.2507]], "relaxed_in": "r²SCAN+rVV10", "starting_structure": "an ordered model of a disordered alloy, made by putting other elements into a structure from the Materials Project or the Crystallography Open Database and relaxing it with the learned potential PET-OMat"}, "ground_state": {"method": "r²SCAN+rVV10", "program": "dft", "energy_above_hull_meV_per_atom": 2, "magnetic_order": "none"}, "notes_on_the_results": {"notes": ["No barrier is given for interstitial Sb, since the learned potential PET-MAD lets the extra Sb bond to another, as a neutral atom would and an ion wouldn't, so it may have missed the ion's own hops. So DFT had no sound path to calculate. The search ran in the learned potential PET-MAD, in a supercell of 64 atoms that repeats every 12.2 Å, with the crystal's lattice held. The interstitial and its saddles were then relaxed again in a cell of 256 atoms (21.2 Å), whose energies are given. The potential has no notion of charge. The interstitial can rest in several forms. Form A is a pair of Sb atoms 2.76 Å apart that share one Sb site. Form B, which is 0.30 eV higher, is a pair of Sb atoms 2.75 Å apart that share one Sb site. Form C, which is 0.37 eV higher, is at (0.25, 0.25, 0.75), with 1 Al at 2.80 Å and 3 Ga at 2.85 Å. Form D, which is 0.51 eV higher, is at (0.00, 0.00, 0.50), with 4 Sb at 2.88 Å, 2 Al at 3.09 Å and 4 Ga at 3.12 to 3.15 Å. Energies are counted from the interstitial's lowest form. The interstitial's lowest hops are one from form A to form A, of 2.28 Å along ⟨110⟩, with its saddle at 0.40 eV; one from form A to form C, in which 2 atoms move together, by 2.35 and 1.51 Å, at 0.48 eV; one from form A to form A, in which 3 atoms move together, by 1.56, 1.51 and 1.51 Å, at 0.54 eV; one from form A to form D, in which 2 atoms move together, by 1.51 and 1.20 Å, at 0.64 eV; one from form B to form B, of 2.30 Å along ⟨110⟩, at 0.67 eV. Of 10 candidate hops, 9 were followed to a saddle. As the potential relaxes them, without DFT, the hops that it followed to a saddle cross the crystal in all three directions at 0.54 eV. That figure doesn't count as a value. Every barrier, place, length and energy here, but the perfect crystal's, comes from structures that the learned potential relaxed and DFT didn't. In the supercell the potential has 0.55 eV for the saddle that limits its own easiest path, and on the same structures, with no atom moved, a second potential, PET-OMat, has 0.47 eV.", "In hindsight, the atoms don't move in step in the hop whose moves are 2.35 and 1.51 Å, though they're said to move together. At the top of its path, at least one of them has under a third of the fastest one's pace, for the length of its move."]}, "run_times": {"this_calculation": ["The learned potential PET-MAD, relaxations and nudged elastic bands for an interstitial's hops (65 atoms, at least 9 paths, minima and saddles relaxed again with 257 atoms): 11 min on 16 vCPUs (AMD EPYC)."]}}